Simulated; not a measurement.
{"molecule": "B(OiPr)3", "what": "The cross section and rate for the ionisation of triisopropoxyborane by electrons, with its polarisability, in the gas", "formula": "C9H21BO3", "ligands": {"OiPr": "isopropoxo"}, "about": "Each species is calculated as one molecule in vacuum, in its lowest form found. Molecules are chosen to fill series, and some have never been made.", "series": ["The ions of M(OiPr)3, in the gas", "The ions of BX3, in the gas", "The ions of BH₃₋ₙ(OiPr)ₙ, in the gas", "The ions of BMe₃₋ₙ(OiPr)ₙ, in the gas", "The ions of BCl₃₋ₙ(OiPr)ₙ, in the gas", "The ions of B(OiPr)ₙ, in the gas"], "method": {"structure": "The lowest form found of the neutral, a singlet, from starts that the learned potential OrbMol-v2 proposed. It was relaxed in ωB97X-D3(BJ), in PySCF.", "cross_section": "The binary-encounter-Bethe (BEB) model of Kim and Rudd (Phys. Rev. A 50, 3954), a formula with no fitted constant, on the binding and kinetic energies of Hartree–Fock orbitals from PySCF 2.15.1. Those are in def2-TZVP. The level with the largest share (94%) of the orbital that ωB97X-D3(BJ)'s ion lacks is moved to ωB97M-V's vertical ionisation energy, as is any that lies above that, and the others keep Hartree–Fock's energies, which are often too deep. The rates depend strongly on those levels, so they're rougher than the peak. It's the total over all the ions that a collision gives, but leaves out excitation followed by autoionisation. Orbitals of like energies are listed together.", "on_G₀W₀'s_levels": "The same sum, on ωB97X-D3(BJ)'s orbitals in that basis, with their binding energies from PySCF's G₀W₀ (density-fitted, by analytic continuation), and with no level moved. Each estimates a band of the photoelectron spectrum, without spin–orbit coupling, though beyond about 20 eV a real band often breaks up into satellites. Levels that DFT puts deeper than 40 eV only keep DFT's energies, and are marked so. A level's make-up is Löwdin's, in the free atoms' orbitals.", "dipole_and_polarisability": "ωB97M-V without its VV10 term, in PySCF, with all electrons in x2c-TZVPPall and diffuse functions. The polarisability is the electronic part alone, from the dipole in small static fields."}, "checks_against_measurements": ["On 13 measured peak cross sections of main-group molecules (etchants, CO2 and halides of Si, Ga, Ge and Sn), BEB on Hartree–Fock's levels is off by a mean of 1.54 Å² (20.6%), and it misses the limits that were set beforehand (20% in values, 50% in their differences, and 85% of those with the right sign). Its mean signed error is -9.8%, and its largest is 3.71 Å². Its differences between related molecules are 38% off, and 10 of the 11 that are clearly not zero have the right sign. On those 13, BEB on G₀W₀'s levels is off by 22.7%, and misses the limits too. On 7 more (alcohols, oxides of nitrogen and C2H2), which are too few to judge, the two are off by 12.5% and 20.6%, or 16.1% and 19.5% with a rough value for SiMe4.", "The rates, and the cross sections away from the peak, aren't checked.", "On 240 measured photoelectron bands up to 20 eV, of 50 small closed-shell molecules with no metal (matched in order), G₀W₀ is off by a mean of 0.24 eV (1.6%) and at most 1.0 eV, which passes the limit of 3% that was set beforehand. On 58 measured first bands of closed shells, many with heavy atoms, G₀W₀ is off by a mean of 0.15 eV (1.3%) and at most 0.5 eV, which passes the limit of 3% that was set beforehand. Radicals' aren't checked.", "On 16 measured polarisabilities (of hydrides, halides, three metallocenes and OsO4), ωB97M-V is off by a mean of 0.31 Å³ (3.6%), which passes the limit of 6% that was set beforehand, as do its trends. It had no case like this one, so this counts as unchecked."], "vertical_ionisation_energy_eV": {"ωB97M-V": 9.95, "PBE0-D3(BJ)": 9.49, "r²SCAN-D4": 9.08, "B2GP-PLYP-D3(BJ)": 9.91}, "Hartree–Fock_orbitals_[binding_eV,kinetic_eV,electrons]": [[11.7, 52.5, 4, "moved to the ionisation energy"], [12.4, 44.2, 4], [12.6, 37.2, 2], [12.8, 40.9, 2], [13.7, 36.0, 4], [14.0, 40.3, 6], [14.3, 37.1, 2], [14.6, 28.0, 6], [14.9, 36.8, 6], [16.2, 29.6, 2], [16.2, 37.5, 4], [16.8, 33.0, 4], [17.3, 39.7, 2], [18.8, 39.7, 4], [19.7, 40.1, 2], [21.9, 42.0, 6], [25.3, 35.2, 6], [28.3, 39.9, 6], [36.5, 70.6, 4], [37.9, 66.9, 2], [208.0, 296.6, 2], [305.7, 435.9, 18], [559.0, 794.3, 6]], "BEB_cross_section_Å²": {"10 eV": 0.00827, "12 eV": 0.404, "15 eV": 2.06, "20 eV": 7.96, "30 eV": 17.6, "50 eV": 26.5, "70 eV": 28.9, "100 eV": 28.8, "200 eV": 23.5, "500 eV": 14.0, "1000 eV": 8.56}, "its_peak": {"eV": 82, "Å²": 29.2}, "BEB_rate_coefficient_for_Maxwellian_electrons_m³_per_s": {"kT = 2 eV": {"value": 3.5e-16, "with_the_methods'_highest_and_lowest_ionisation_energies": [3.5e-16, 4.8e-16]}, "kT = 3 eV": {"value": 3.5e-15, "with_the_methods'_highest_and_lowest_ionisation_energies": [3.5e-15, 4.2e-15]}, "kT = 5 eV": {"value": 2.8e-14, "with_the_methods'_highest_and_lowest_ionisation_energies": [2.8e-14, 3e-14]}, "kT = 10 eV": {"value": 1.7e-13, "with_the_methods'_highest_and_lowest_ionisation_energies": [1.7e-13, 1.8e-13]}}, "on_G₀W₀'s_levels": {"G₀W₀_levels_[binding_eV,kinetic_eV,electrons,make-up]": [[10.3, 58.0, 4, "66% O 2p, 23% C 2p"], [11.3, 50.3, 4, "43% O 2p, 32% C 2p"], [11.7, 40.4, 2, "37% C 2p, 33% H 1s"], [11.7, 48.2, 2, "48% C 2p, 33% O 2p"], [12.7, 35.4, 4, "55% C 2p, 32% H 1s"], [12.8, 41.7, 2, "46% C 2p, 27% O 2p"], [13.1, 39.6, 6, "45% C 2p, 26% H 1s"], [13.8, 28.5, 6, "58% C 2p, 36% H 1s"], [13.9, 35.1, 6, "48% C 2p, 30% H 1s"], [14.9, 35.5, 4, "58% C 2p, 20% O 2p"], [15.1, 30.2, 2, "59% C 2p, 23% H 1s"], [15.5, 32.2, 4, "61% C 2p, 21% H 1s"], [15.6, 36.9, 2, "43% C 2p, 31% O 2p"], [17.1, 38.3, 4, "43% C 2p, 31% O 2p"], [17.8, 38.1, 2, "43% C 2p, 23% O 2p"], [19.6, 42.4, 4, "25% C 2s, 24% H 1s"], [19.9, 46.2, 2, "33% O 2p, 24% C 2s"], [22.5, 36.0, 6, "48% C 2s, 32% H 1s"], [24.7, 41.5, 6, "54% C 2s, 21% H 1s"], [30.9, 70.5, 4, "61% O 2s"], [32.1, 66.8, 2, "60% O 2s"], [187.4, 296.1, 2, "99% B 1s", "DFT's"], [279.7, 435.5, 18, "99% C 1s", "DFT's"], [522.7, 793.8, 6, "100% O 1s", "DFT's"]], "BEB_cross_section_Å²": {"12 eV": 0.432, "15 eV": 3.09, "20 eV": 10.2, "30 eV": 21.1, "50 eV": 30.4, "70 eV": 32.7, "100 eV": 32.3, "200 eV": 26.0, "500 eV": 15.4, "1000 eV": 9.39}, "its_peak": {"eV": 78, "Å²": 32.9}, "BEB_rate_coefficient_for_Maxwellian_electrons_m³_per_s": {"kT = 2 eV": 4.5e-16, "kT = 3 eV": 4.6e-15, "kT = 5 eV": 3.5e-14, "kT = 10 eV": 2.1e-13}, "agreement": "Its first level, at 10.35 eV, is 4% above ωB97M-V's vertical ionisation energy. Its peak is 13% above that on Hartree–Fock's levels, and its rate at kT = 3 eV is 30% above theirs."}, "in_ωB97M-V": {"dipole_moment_D": 0.05, "mean_polarisability_Å³": 20.7}, "atoms_in_ωB97X-D3(BJ)_Å": "B 0.000 0.000 0.000; C -0.993 2.901 -0.796; C -1.033 1.578 -1.550; C -2.232 1.468 -2.481; O -1.119 0.494 -0.614; H -1.904 3.020 -0.187; H -0.931 3.747 -1.499; H -0.117 2.939 -0.132; H -0.103 1.467 -2.131; H -2.207 2.266 -3.240; H -2.234 0.495 -2.996; H -3.169 1.559 -1.909; C 2.575 0.721 1.697; C 2.416 0.034 0.347; C 3.585 0.302 -0.589; O 1.231 0.517 -0.302; H 1.709 0.507 2.342; H 3.483 0.366 2.210; H 2.655 1.812 1.563; H 2.311 -1.052 0.506; H 4.525 -0.071 -0.151; H 3.429 -0.198 -1.557; H 3.689 1.383 -0.771; C -1.163 -2.992 1.728; C -1.390 -1.563 1.259; C -2.039 -0.689 2.326; O -0.110 -1.020 0.906; H -0.510 -3.003 2.615; H -2.119 -3.470 1.992; H -0.681 -3.587 0.938; H -2.030 -1.566 0.360; H -1.402 -0.651 3.224; H -2.182 0.335 1.950; H -3.023 -1.093 2.613", "run_times": ["ωB97X-D3(BJ) relaxations of a neutral species, with its vibrations, and its single points in four functionals and with spin–orbit coupling, and its ions at that structure, its Hartree–Fock orbitals and its dipole in small fields, in PySCF (34 atoms): 1,590 s on 16 vCPUs (AMD EPYC).", "ωB97X-D3(BJ) single points of a neutral and its cation, with the neutral's Hartree–Fock orbitals and G0W0 levels, in PySCF (34 atoms): 393 s on 16 vCPUs (Intel Xeon)."]}